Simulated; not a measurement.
{"formula": "Na2Ag2NpTe4", "space_group": "C2/m", "property": "orbital make-up of the electronic states", "method": {"name": "r²SCAN+rVV10, with Löwdin's projections of the states", "program": "our DFT code", "known_error": "In our tests on 61 crystals, our DFT code and VASP agreed within 0.05 eV on a centre and 1 point on a share nine times in ten, but another choice of orbitals often changes a share by 10 to 60% of itself, and typically moves a centre by 0.1 eV, or by 0.3 for an early metal's d and 0.7 for a metal's p."}, "notes": ["Our DFT code projects the states on free atoms' orbitals, made orthogonal by Löwdin's method, and our own script averages over energy, so counts and shares are approximate.", "A shell's centre is the mean energy of the middle 80% of its filled states, over all its element's atoms, and its marks are the means around their 10% and 90% points. Its count includes its share of the bonds, so a formally empty shell has one too.", "Energies are from the valence-band top, and states are counted down to −12 eV, or −17 for Np 6d, Te 5s and Te 5p. A shell may have gaps between its marks, so its centre is a mean and needn't be a level. Weight in a distant band can pull a mark far out, and the centre too.", "In reality the 5f states of Np are much changed by spin–orbit coupling and by correlation, which are left out, so their figures are only a rough guide.", "The shares of the highest filled and the lowest empty state are means over any states that are degenerate with them. Those within 0.3 eV can differ, since a flatter band nearby can outweigh that state.", "The rest of the states lies in shells that aren't named, such as most elements' outer s, or in no orbital, as between the atoms. Most metals' empty p shells aren't projected on, so their neighbours' counts and shares take in part of that weight.", "The d shell of Np is wide enough to take in part of the neighbours' states, so its weight in the filled states can be too high.", "These states are calculated without spin–orbit coupling, which would split Te 5p.", "The remaining notes are on the crystal's structure and ground state.", "A partly filled 5f shell has several states in r²SCAN, and a calculation can end in one that is up to 0.1 eV per atom above the lowest, with another gap and another ranking of the magnetic orders.", "The ground state's moments on neptunium are the spins alone, without the orbital moments that spin–orbit coupling brings. The real moments on neptunium, and their order, may be quite different, or they may vanish.", "r²SCAN+rVV10 can choose the wrong magnetic order, or give one to a crystal that really has none."], "caution": "The crystal's structure or ground state is in some doubt; see the notes after the results.", "structure": {"cell": {"a": 15.858, "b": 4.386, "c": 8.135, "beta": 115.06}, "sites": [["Na", "4i", 0.1317, 0, 0.5752], ["Ag", "4i", 0.3131, 0, 0.0063], ["Np", "2a", 0, 0, 0], ["Te", "4i", 0.2107, 0, 0.2311], ["Te", "4i", 0.5023, 0, 0.7367]], "relaxed_in": "r²SCAN+rVV10", "starting_structure": "a calculated one from the Alexandria database"}, "values": {"filled_shells": {"Ag 4d": {"electrons_per_atom": 9.9, "centre_eV": -4.33, "lower_mark_eV": -5.0, "upper_mark_eV": -2.7}, "Np 6d": {"electrons_per_atom": 2.4, "centre_eV": null, "lower_mark_eV": null, "upper_mark_eV": -1.3}, "Np 5f": {"electrons_per_atom": 4.1, "centre_eV": -1.3, "lower_mark_eV": -2.0, "upper_mark_eV": -0.7}, "Te 5s": {"electrons_per_atom": 1.8, "centre_eV": -10.9, "lower_mark_eV": -11.3, "upper_mark_eV": -8.6}, "Te 5p": {"electrons_per_atom": 4.7, "centre_eV": -2.33, "lower_mark_eV": -4.5, "upper_mark_eV": -0.8}}, "shares_within_0.3_eV_of_the_valence_band_top_percent": {"Te 5p": 67, "Ag 4d": 14, "Np 5f": 13, "Np 6d": 4, "the rest": 2}, "shares_within_0.3_eV_of_the_conduction_band_bottom_percent": {"Np 5f": 75, "Te 5p": 18, "Np 6d": 2, "Ag 4d": 2, "Te 5s": 1, "the rest": 3}, "shares_of_the_highest_filled_state_percent": {"Te 5p": 60, "Np 5f": 27, "Ag 4d": 11, "the rest": 1}, "shares_of_the_lowest_empty_state_percent": {"Np 5f": 79, "Te 5p": 15, "Ag 4d": 1, "Te 5s": 1, "the rest": 4}}, "ground_state": {"method": "r²SCAN+rVV10", "program": "our DFT code", "energy_above_hull_meV_per_atom": 20, "magnetic_order": "antiferromagnetic"}, "notes_on_the_results": {"notes": ["Part of Np 6d lies far down, among the s bands, which pull its lower mark down to −10.6 eV, and can pull its centre too, which comes out at −3.50 eV, so neither is given as a value.", "The remaining notes are on the crystal's structure and ground state.", "Against the structure on which the magnetic orders were first compared, the lowest one's relaxation strains the crystal by up to 1.1% and shifts atoms by up to 0.05 Å.", "The ground state's band edges weren't searched for again with spin–orbit coupling, so its gap with that may be too wide.", "In r²SCAN+rVV10, a gap as narrow as this crystal's is often half the real one, or less."]}, "run_times": {"this_property": ["Our DFT code, r²SCAN+rVV10 single point with density of states (18 atoms, 80 k-points, 448-point k-mesh for the density of states, spin-polarised): 19 min on 16 vCPUs (AMD EPYC)."]}}